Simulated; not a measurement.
{"formula": "Hg3BrF", "space_group": "Imm2", "property": "band gap", "method": {"name": "HSE06, without phonons or spin–orbit coupling, but for the values that name the coupling", "program": "dft", "known_error": "In our tests on 150 semiconductors to which it gave 1 to 4 eV, HSE06 missed the measured gap by 0.3 eV on average, and was up to about 1 eV too narrow in ionic ones."}, "notes": ["HSE06's band edges were sought on its k-mesh, at points where the ground state's bands lie at or near their edges, and where its own levels pointed to a narrower gap. So a place that symmetry doesn't fix is usually taken from those bands, and is only rough.", "The change that spin–orbit coupling makes to the gap is from HSE06 made self-consistent with it.", "Coordinates of k are in the reciprocal axes of the conventional cell."], "caution": "The crystal's structure or ground state is in some doubt; see the notes after the results.", "values": {"band_gap_eV": 1.46, "gap_type": "indirect", "valence_top_at": "zone-boundary point k = (0, 1, 0)", "conduction_bottom_at": "near k = (0, 0, 0.7)", "least_direct_gap_eV": 1.54, "least_direct_gap_at": "near k = (0, 0, 0.74)", "band_gap_with_spin_orbit_eV": 1.47, "least_direct_gap_with_spin_orbit_eV": 1.56}, "structure": {"cell": {"a": 3.991, "b": 8.835, "c": 7.551}, "sites": [["Hg", "2a", 0, 0, 0], ["Hg", "4d", 0, 0.2887, 0.08], ["Br", "2a", 0, 0, 0.439], ["F", "2b", 0, 0.5, 0.2747]], "relaxed_in": "r²SCAN+rVV10", "starting_structure": "a calculated one from the Alexandria database"}, "ground_state": {"method": "r²SCAN+rVV10", "program": "dft", "energy_above_hull_meV_per_atom": 103, "band_gap_eV": 1.03, "band_gap_with_spin_orbit_eV": 1.04, "magnetic_order": "none"}, "notes_on_the_results": {"notes": ["At their nearest, the two edges' k-points lie 0.25 Å⁻¹ apart.", "The remaining notes are on the crystal's structure and ground state.", "The crystal's relaxation moved far from the starting structure.", "The crystal's strongest bonds, judged by their lengths, formed chains before its relaxation, and now form a three-dimensional network."]}, "run_times": {"this_property": ["HSE06 single point with band energies, 2 runs (5 atoms): 10 s (135 k-points, bands at 6 k-points) and 16 s (45 k-points, bands at 4 k-points) on 16 vCPUs.", "HSE06+SOC single point with band energies (5 atoms, 45 k-points, bands at 4 k-points): 1.7 min on 16 vCPUs (Intel Xeon).", "Together these used 34 vCPU-minutes."]}}